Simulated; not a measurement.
{"formula": "Sr3Ir4Sn4", "space_group": "I-43m", "property": "phonon spectrum", "method": {"name": "harmonic phonons by finite displacements in r²SCAN", "program": "The DFT code for the forces and phonopy 4.13 for the interpolation, with our own scripts for the force constants and sums", "known_error": "In our tests on crystals that r²SCAN makes metals without moments, the entropy at 298 K was typically 2% from the measured one and at worst 13% too low (13 crystals), the highest optical frequency at Γ, without any longitudinal shift, typically 4% and at worst 14% (14), and the zone's boundary wasn't tested."}, "notes": ["The force constants are from frozen waves at 3 distinct wavevectors, on a superlattice that is at least 14 Å across.", "The electrons are smeared by 0.15 eV, which weakens any anomaly that comes from the Fermi surface.", "The sums over the modes are given whether or not the crystal survives to each temperature, and leave out anharmonicity, thermal expansion and the electrons' part.", "The k-points can move a metal's low modes far: in our tests a denser mesh raised one by half in one metal, and made a large imaginary one real in another.", "An instability that the Fermi surface causes between the calculated wavevectors could be missed, as could a weak one to a uniform strain.", "The Debye temperature is that of a Debye spectrum with the same mean frequency, and can lie far from the usual one, which rests on the sound waves.", "The dispersion's lines are in the reciprocal axes of the conventional cell, and run from Γ up to the wave that doubles the primitive cell. A point with * is interpolated, which is least sure for the lowest branches, and can make a real mode imaginary.", "The values leave out spin–orbit coupling."], "values": {"has_imaginary_modes": false, "highest_frequency_cm-1": 236, "optical_frequencies_at_gamma_cm-1": [68, 68, 68, 70, 70, 70, 95, 95, 95, 97, 97, 104, 112, 112, 112, 147, 147, 147, 149, 149, 151, 151, 151, 164, 164, 164, 224, 224, 224, 236], "frequencies_at_zone_boundary_cm-1": {"N": [37, 44, 49, 54, 60, 73, 80, 81, 84, 88, 89, 95, 99, 103, 105, 109, 119, 128, 131, 132, 137, 141, 142, 145, 145, 150, 157, 162, 167, 226, 229, 233, 234], "H": [47, 47, 47, 71, 71, 71, 81, 81, 81, 88, 88, 88, 114, 114, 114, 114, 114, 124, 124, 124, 138, 138, 138, 150, 150, 160, 160, 160, 164, 220, 234, 234, 234]}, "dispersion_cm-1": {"(ζ, 0, 0)": {"ζ = 0": [0, 0, 0, 68, 68, 68, 70, 70, 70, 95, 95, 95, 97, 97, 104, 112, 112, 112, 147, 147, 147, 149, 149, 151, 151, 151, 164, 164, 164, 224, 224, 224, 236], "ζ = 1/2*": [40, 40, 54, 54, 58, 71, 80, 80, 86, 87, 89, 94, 94, 101, 112, 112, 112, 127, 135, 135, 136, 144, 144, 144, 150, 157, 162, 162, 163, 223, 230, 230, 235], "ζ = 1": [47, 47, 47, 71, 71, 71, 81, 81, 81, 88, 88, 88, 114, 114, 114, 114, 114, 124, 124, 124, 138, 138, 138, 150, 150, 160, 160, 160, 164, 220, 234, 234, 234]}, "(ζ, ζ, 0)": {"ζ = 0": [0, 0, 0, 68, 68, 68, 70, 70, 70, 95, 95, 95, 97, 97, 104, 112, 112, 112, 147, 147, 147, 149, 149, 151, 151, 151, 164, 164, 164, 224, 224, 224, 236], "ζ = 1/4*": [26, 30, 53, 56, 60, 65, 71, 77, 79, 88, 91, 95, 98, 103, 108, 110, 114, 115, 140, 140, 145, 146, 147, 147, 148, 150, 160, 162, 166, 225, 227, 228, 236], "ζ = 1/2": [37, 44, 49, 54, 60, 73, 80, 81, 84, 88, 89, 95, 99, 103, 105, 109, 119, 128, 131, 132, 137, 141, 142, 145, 145, 150, 157, 162, 167, 226, 229, 233, 234]}, "(ζ, ζ, ζ)": {"ζ = 0": [0, 0, 0, 68, 68, 68, 70, 70, 70, 95, 95, 95, 97, 97, 104, 112, 112, 112, 147, 147, 147, 149, 149, 151, 151, 151, 164, 164, 164, 224, 224, 224, 236], "ζ = 1/2*": [54, 54, 54, 57, 57, 57, 77, 77, 80, 80, 80, 100, 100, 100, 122, 124, 124, 124, 129, 129, 140, 140, 140, 142, 142, 142, 144, 167, 167, 231, 231, 231, 232], "ζ = 1": [47, 47, 47, 71, 71, 71, 81, 81, 81, 88, 88, 88, 114, 114, 114, 114, 114, 124, 124, 124, 138, 138, 138, 150, 150, 160, 160, 160, 164, 220, 234, 234, 234]}}, "density_of_states": {"bin_width_cm-1": 20, "percent_of_modes": [0, 2, 11, 10, 16, 12, 12, 18, 7, 0, 0, 12]}, "mean_frequency_cm-1": 122, "mean_frequency_by_element_cm-1": {"Sr": 102, "Ir": 118, "Sn": 141}, "debye_temperature_of_the_mean_frequency_K": 234, "widest_gap_cm-1": 53, "branch_groups": [{"branches": 29, "range_cm-1": [0, 167], "kinetic_energy_percent": {"Ir": 38, "Sr": 31, "Sn": 31}}, {"branches": 4, "range_cm-1": [220, 236], "kinetic_energy_percent": {"Sn": 77, "Ir": 23}}], "zero_point_energy_meV_per_atom": 22.7, "vibrational_free_energy_meV_per_atom": {"50 K": 22, "100 K": 16, "200 K": -10, "298 K": -47, "600 K": -206, "1000 K": -476}, "vibrational_entropy_J_per_K_mol_atoms": {"50 K": 6.2, "100 K": 16.8, "200 K": 31.7, "298 K": 41.2, "600 K": 58.3, "1000 K": 71.0}, "isochoric_heat_capacity_J_per_K_mol_atoms": {"50 K": 11.1, "100 K": 19.1, "200 K": 23.2, "298 K": 24.1, "600 K": 24.7, "1000 K": 24.9}, "isochoric_specific_heat_at_298_K_J_per_g_K": 0.176, "mean_on_site_force_constant_N_per_m": {"Sr": 61, "Ir": 184, "Sn": 166}, "rms_displacement_along_one_axis_at_298_K_Å": {"Sr": 0.118, "Ir": 0.074, "Sn": 0.085}, "rms_displacement_along_one_axis_at_0_K_Å": {"Sr": 0.048, "Ir": 0.03, "Sn": 0.036}}, "structure": {"cell": {"a": 8.113}, "sites": [["Sr", "6b", 0, 0.5, 0.5], ["Ir", "8c", 0.1248, 0.1248, 0.1248], ["Sn", "8c", 0.3074, 0.3074, 0.3074]], "relaxed_in": "r²SCAN", "starting_structure": "a calculated one from the Materials Project"}, "ground_state": {"method": "r²SCAN", "program": "dft", "energy_above_hull_meV_per_atom": 0, "magnetic_order": "none"}, "notes_on_the_results": {"notes": ["The zone's boundary is listed only where a wave doubles the cell. The softest mode there has 58% of its kinetic energy on Sr, 25% on Sn and 18% on Ir. Sr moves furthest."]}, "run_times": {"this_property": ["r²SCAN single point (11 atoms, 432 k-points): 29 s on 4 vCPUs (AMD EPYC).", "r²SCAN single point, 17 runs: from 38 s (11 atoms, 432 k-points) to 2.1 min (22 atoms, 216 k-points) on 16 vCPUs, summing to 27 min.", "phonopy, phonon spectrum and thermal properties from given force constants (11 atoms): 2 s on 4 vCPUs (AMD EPYC).", "phonopy, phonon density of states from given force constants (11 atoms): 2 s on 4 vCPUs (AMD EPYC).", "phonopy, phonon dispersion from given force constants (11 atoms): 2 s on 4 vCPUs (AMD EPYC).", "Together these used 7.2 vCPU-hours."]}}